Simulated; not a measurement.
{"formula": "Mg3Ir2In2", "space_group": "R-3m", "property": "electric field gradients and quadrupole couplings", "method": {"name": "r²SCAN", "program": "dft", "known_error": "These runs use's own PAW data, which differ from the ground state's."}, "notes": ["The gradients are for atoms at rest. Vzz is the tensor's principal value of largest size. A coupling is the size of eQVzz/h, for the isotope's tabulated quadrupole moment Q (Stone, IAEA, INDC(NDS)-0833, 2021). A site's number counts its element's sites in the structure's order.", "Spin–orbit coupling is left out, which can move the gradients at and beside Ir and In. In our tests it moved some heavy elements' by next to nothing, and Bi's in Bi₂Se₃ by over half."], "caution": "Some of these results are doubtful; see the notes after them.", "values": {"sites": {"Mg1": {"Vzz_1e21_V_per_m2": 0.26, "asymmetry": 0.0, "isotope": "25Mg", "quadrupole_coupling_size_MHz": 1.25, "highest_NQR_line_MHz": 0.375}, "Mg2": {"Vzz_1e21_V_per_m2": -1.48, "asymmetry": 0.0, "isotope": "25Mg", "quadrupole_coupling_size_MHz": 7.12, "highest_NQR_line_MHz": 2.14}, "Ir": {"Vzz_1e21_V_per_m2": 8.01, "asymmetry": 0.0, "Vzz_axis": "along c (along its bonds to In and Mg)", "isotope": "191Ir", "quadrupole_coupling_size_MHz": 158, "highest_NQR_line_MHz": 79.1}, "In": {"Vzz_1e21_V_per_m2": 18.0, "asymmetry": 0.0, "isotope": "115In", "quadrupole_coupling_size_MHz": 336, "highest_NQR_line_MHz": 56.0}}}, "structure": {"cell": {"a": 4.606, "c": 21.385}, "sites": [["Mg", "3a", 0, 0, 0], ["Mg", "6c", 0, 0, 0.1359], ["Ir", "6c", 0, 0, 0.261], ["In", "6c", 0, 0, 0.3971]], "relaxed_in": "r²SCAN", "starting_structure": "a calculated one from the Alexandria database"}, "ground_state": {"method": "r²SCAN", "program": "dft", "energy_above_hull_meV_per_atom": 19, "magnetic_order": "none"}, "notes_on_the_results": {"notes": ["By Löwdin's projections in the DFT code, Ir's d orbitals hold 8.53 electrons, and dxy + dx²−y² − (dxz + dyz)/2 − dz² is −0.08, with z along the axis of Vzz. These counts move charge from anions to cations, so they compare only between sites with like neighbours, and to about 0.03 electron. A positive imbalance makes Vzz more positive, but uneven p orbitals, which aren't counted, often outweigh it.", "The gradient at Ir is less sure than the known error says.", "At Mg1, Mg2 and In, a coarser mesh of k-points may change the gradient by up to a quarter, or by 0.04 × 10²¹ V/m² where it is small."]}, "run_times": {"this_property": ["r²SCAN single point with electric field gradients (7 atoms, 2,916 k-points): 86 s on 4 vCPUs (Intel Xeon).", "r²SCAN single point with electric field gradients on a coarser k-mesh as a check (7 atoms, 1,372 k-points): 39 s on 4 vCPUs (Intel Xeon).", "r²SCAN single point (7 atoms, 864 k-points): 19 s on 4 vCPUs (AMD EPYC).", "Together these used 9.6 vCPU-minutes."]}}